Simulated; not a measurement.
{"formula": "CoPd3O6", "space_group": "Cmmm", "property": "band gap", "method": {"name": "HSE06, without phonons or spin–orbit coupling", "program": "dft", "known_error": "In our tests on 44 magnetic insulators of 3d metals, HSE06 missed the measured gap, mostly an edge of absorption, by 0.7 eV on average, and was usually too wide."}, "notes": ["Whether the gap is direct is judged in the zone of the magnetic cell, which is twice as large as the crystal's primitive cell and folds its bands.", "HSE06 can hold up moments and open a false gap in a compound that is really a metal, as many with one d electron or a mixed valence are.", "The remaining notes are on the crystal's structure and ground state.", "r²SCAN+U can choose the wrong magnetic order, or give one to a crystal that really has none."], "values": {"band_gap_eV": 1.27, "gap_type": "indirect, but nearly direct", "least_direct_gap_eV": 1.29, "sizes_of_the_largest_moments_within_atomic_spheres_μB": {"Co": 2.67}}, "structure": {"cell": {"a": 7.064, "b": 9.897, "c": 3.129}, "sites": [["Co", "2a", 0, 0, 0], ["Pd", "2b", 0.5, 0, 0], ["Pd", "4f", 0.25, 0.25, 0.5], ["O", "4j", 0, 0.1492, 0.5], ["O", "8p", 0.211, 0.3733, 0]], "relaxed_in": "r²SCAN+U (U = 2.3 eV on Co)", "starting_structure": "a calculated one from the Open Quantum Materials Database"}, "ground_state": {"method": "r²SCAN+U", "program": "dft", "energy_above_hull_meV_per_atom": 0, "band_gap_eV": 0.47, "magnetic_order": "antiferromagnetic"}, "run_times": {"this_property": ["HSE06 single point with band energies (20 atoms, 45 k-points, bands at 6 k-points, spin-polarised): 57 s on 16 vCPUs (AMD EPYC)."]}}